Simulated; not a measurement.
{"reaction": "[Ce(C₂O₄)(H₂O)₇]⁺ + C₂O₄²⁻ ⇌ [Ce(C₂O₄)₂(H₂O)₄]⁻ + 3 H₂O", "what": "Binding of C₂O₄²⁻, to give Ce(III) with 2 × oxalate, at a net charge of −1", "ligand": {"name": "oxalate", "as_a_neutral_molecule": "C₂H₂O₄", "SMILES_without_its_movable_protons,_and_with_its_donors_numbered": "[O-:1]C(=[O:2])C([O-:3])=[O:4]"}, "about": "An equilibrium in water at 25 °C and infinite dilution, of the sort that decides what wet etches, cleans and polishes dissolve and keep in solution. A complex here has one central atom, and is given in its lowest form found, with whatever number of bound waters that has. Ions and ligands are crossed to fill series, so many of these species would really precipitate, polymerise or react further, or form too slowly to be seen, and none of that is considered.", "series": ["Binding of C₂O₄²⁻, to give M(III) with 2 × oxalate, at a net charge of −1", "Binding of L, with a charge of −2, to give Ce(III) with 2 × L, at a net charge of −1", "Binding of C₂O₄²⁻, to give Ce(III) with n × oxalate, at a net charge of +3 − 2n"], "method": {"solvent": "There are two models of the water, both inside a continuum. The fuller one gives each solute 12 explicit outer waters, beyond any that are bound to its centre. The other has no outer waters. The continuum has no hydrogen bonds, and hydrates small or highly charged ions too weakly, so without outer waters a reaction that neutralises charge is often too favourable by many powers of ten.", "structures": "The learned potential OrbMol-v2, with a cheap continuum and corrections from DFT, searched the number of bound waters, the donors, the protons' places, the shape and the conformation. The lowest forms were then relaxed in B3LYP-D4 by PySCF, in C-PCM water with SMD's radii, with def2-SVP on H to F, def2-TZVP on heavier atoms (less the main groups' f functions), and diffuse functions on N, chalcogens and halogens. They were ranked by their free energy in ωB97M-V, the main method, less 8 kJ/mol for each bound water, which is our estimate of its gain from outer waters. The lowest was given outer waters, as were any close second and any likely form with one or two more bound waters, which may last only among outer ones. The lowest of those was then taken, by that method and the potential's vibrations, or by DFT's own where those were in doubt. It's used in every method. The model with no outer waters uses the form from which that cluster was begun, which needn't be its own lowest. Except under its clusters, a species is described below as it is with no outer waters.", "outer_waters": "The learned potential searched about 250 arrangements of the outer waters on that form, and B3LYP-D4 relaxed the whole of the likeliest cluster in which the solute keeps its protons and ligands. Its vibrations are from one-sided differences of DFT's forces, less the potential's estimate of their anharmonic error. A solute X has the chemical potential of X(H₂O)₁₂, less that of (H₂O)₁₂ at a twelfth of the liquid's concentration. One minimum so stands for the liquid's many arrangements. Bound waters may come off as it relaxes, which leaves more than 12 outer ones, and those further ones are subtracted at water's own chemical potential. The solute's conformation isn't searched again among the waters, so it may keep an inner hydrogen bond that they would really open. A free ligand, or an ion with only water's ligands, usually has the mean of two or three independent searches. Any CCSD(T) value with outer waters is ωB97M-V's, plus what CCSD(T) changes in the reaction without them, in which each proton is for this counted as H₃O⁺ less H₂O. There is none if a species has another form among the waters.", "free_energies": "All methods share the terms for nuclear motion: a rigid rotor with B3LYP-D4's unscaled harmonic vibrations, from differences of its forces, with Grimme's free-rotor entropy for modes under about 100 cm⁻¹. Small imaginary wavenumbers, which waters' nearly free turns often give, count as real. The terms include the spin's multiplicity and the symmetry number, which for a complex and its clusters is that of its donors on the nearest ideal polyhedron, halved if it's chiral and its ligand isn't. A linear complex has the whole molecule's, if that is larger. Other forms, conformers and orbital degeneracy aren't counted. Solutes are at 1 mol/L, and water is the pure liquid.", "stand_ins": "So it searched again, with a closed-shell element standing in for the centre, for the forms and outer waters of [Ce(C₂O₄)(H₂O)₇]⁺, and for the forms and outer waters of [Ce(C₂O₄)₂(H₂O)₄]⁻. DFT relaxed both results with the real element, and the second was taken if it was clearly lower or a new form.", "energies": "Final energies are single points by PySCF, in the def2-TZVPD basis with density fitting, in SMD's continuum of water at 25 °C, with SMD18's radii for Br and I and at least 2 Å for each metal. Elements past Kr have def2's scalar-relativistic core potentials, and there is no other relativity, no spin–orbit coupling and no counterpoise correction. The second continuum is C-PCM, with 1.2 times the van der Waals radii (1.32 Å for H, and at least 2.4 Å for metals) and no surface tensions. The values in a vacuum are on the same structures. There most ions with two or more negative charges don't bind their last electrons, which only the basis holds in. Ce has def2-TZVP, with no diffuse functions. Open shells are unrestricted. Several fillings of the centre's open shell were tried where its levels lie close. ", "water": "With outer waters, a water molecule's chemical potential is the step from (H₂O)₁₂ to (H₂O)₁₃, by the means of about 16 searches of each. Without them, it's that of one molecule in the continuum, at 55.34 mol/L.", "properties": "Charges, spins and Wiberg's bond orders are of ωB97M-V's orbitals in SMD, in intrinsic atomic orbitals that are built on the free atoms' Hartree–Fock orbitals. The frontier levels are that calculation's too, where the lowest empty one is often a diffuse state, and the dipole is about the centre of mass.", "tests": "Of 464 species that were searched again with twice the starts, 13 came out over 14 kJ/mol lower with outer waters, which is 2.5 powers of ten in a constant, and 13 as much higher. The largest fall was 25 kJ/mol. Of 925 searches of outer waters on ions that had several, 1 ended over 25 kJ/mol above their middle one, or the lower of two. Such a stray is left out, but wouldn't be noticed in a complex with a ligand, which nearly always has only one. In 189 reactions with no outer waters, ωB97M-V/def2-QZVPPD was 2.9 kJ/mol from the main method on average (4.2% of their free energies' mean size). In 189 reactions with no outer waters, ωB97M-V by Psi4 was 0.9 kJ/mol from the main method on average (1.3% of their free energies' mean size).", "runs": "The runs below include those on rival forms, whose warnings needn't apply to the forms that are used."}, "results": [{"model": "with 12 outer waters", "equation": "[Ce(C₂O₄)(H₂O)₇]⁺ + C₂O₄²⁻ ⇌ [Ce(C₂O₄)₂(H₂O)₄]⁻ + 3 H₂O", "known_error": "Against 553 binding constants that were measured, or follow from measured constants, ωB97M-V's values with 12 outer waters were 2.5 powers of ten off on average (50% of their mean size), with a mean error of +1.8. The other methods' average misses were: PBE0-D3(BJ) 3.3, r²SCAN-D4 2.9, CCSD(T) 2.5 (on 131). Between like-charged cases that differ only in the ion or the ligand, the 2741 changes were off by 67% of their measured mean size, and 92% of the 1754 of a power of ten or more had the right sign. Within one oxidation state, the 2708 changes were off by 67% of their measured mean size, and 92% of the 1736 of a power of ten or more had the right sign. The check of ωB97M-V, whose marks were 2 powers of ten, 50% and 85%, was missed. For the 172 with a ligand that we class, like this one, as binding by two donors, the mean error was +2.3, with a standard deviation of 1.8. For the 7 with this case's charges, the mean error was +0.3, with a standard deviation of 2.8. For the 12 with this ion, the mean error was +1.8, with a standard deviation of 2.0. For the 9 with this ligand, the mean error was +1.9, with a standard deviation of 1.5.", "scatter": "Independent searches of one solute's outer waters scatter by about 6 kJ/mol, which here is a standard deviation of about 1.5 in the value.", "log₁₀ K of binding": {"ωB97M-V": 3.7, "PBE0-D3(BJ)": 5.6, "r²SCAN-D4": 3.7}, "agreement": "The 3 methods agree in sign, and span 1.9, or 51% of ωB97M-V's value. They share the structures and the model of the water, whose errors aren't in that spread."}, {"model": "with no outer waters", "equation": "[Ce(C₂O₄)(H₂O)₇]⁺ + C₂O₄²⁻ ⇌ [Ce(C₂O₄)₂(H₂O)₄]⁻ + 3 H₂O", "known_error": "Against 553 binding constants that were measured, or follow from measured constants, ωB97M-V's values with no outer waters were 9.3 powers of ten off on average (185% of their mean size), with a mean error of +9.3. The other methods' average misses were: PBE0-D3(BJ) 10.0, r²SCAN-D4 10.1, LC-ωPBE-D3(BJ) 10.4, CCSD(T) 9.1 (on 188). Between like-charged cases that differ only in the ion or the ligand, the 2741 changes were off by 121% of their measured mean size, and 93% of the 1754 of a power of ten or more had the right sign. Within one oxidation state, the 2708 changes were off by 120% of their measured mean size, and 93% of the 1736 of a power of ten or more had the right sign. The check of ωB97M-V, whose marks were 2 powers of ten, 50% and 85%, was missed. For the 172 with a ligand that we class, like this one, as binding by two donors, the mean error was +9.8, with a standard deviation of 4.6. For the 7 with this case's charges, the mean error was +9.1, with a standard deviation of 3.3. For the 12 with this ion, the mean error was +8.8, with a standard deviation of 4.4. For the 9 with this ligand, the mean error was +8.8, with a standard deviation of 1.9.", "log₁₀ K of binding": {"ωB97M-V": 10.5, "PBE0-D3(BJ)": 11.3, "r²SCAN-D4": 10.1, "LC-ωPBE-D3(BJ)": 11.7}, "agreement": "The 4 methods agree in sign, and span 1.6, or 15% of ωB97M-V's value. They share the structures and the model of the water, whose errors aren't in that spread.", "in_another_continuum": {"ωB97M-V in C-PCM": 15.7}}], "free_energy's_parts_kJ_per_mol": {"ωB97M-V energy in a vacuum": -842.5, "ωB97M-V SMD solvation": 817.6, "B3LYP-D4 nuclear motion, with spin and symmetry": -35.1, "total with no outer waters": -60.0, "ωB97M-V change to the model with outer waters": 38.6, "total with 12 outer waters": -21.4}, "species": [{"species": "[Ce(C₂O₄)(H₂O)₇]⁺", "spin": "doublet", "spins_tried": ["doublet"], "ωB97M-V_⟨S²⟩": 0.75, "coordination_number": 9, "shape": "capped square antiprismatic", "bonds_to_the_centre": [{"donor": "carboxyl O of C₂O₄", "B3LYP-D4_lengths_Å": [2.449, 2.495], "ωB97M-V_bond_orders": [0.42, 0.39]}, {"donor": "H₂O", "B3LYP-D4_lengths_Å": [2.617, 2.619, 2.63, 2.632, 2.634, 2.636, 2.641], "ωB97M-V_bond_orders": [0.28, 0.28, 0.27, 0.27, 0.27, 0.27, 0.27]}], "ωB97M-V_charges_e": {"Ce": 1.43, "C₂O₄": -1.49, "H₂O, on average": 0.15}, "ωB97M-V_spin_on_the_centre": 1.01, "most_positive_proton": {"on": "O", "ωB97M-V_charge_e": 0.426, "B3LYP-D4_bond_length_Å": 0.971}, "ωB97M-V_levels_eV": {"highest filled": -8.804, "lowest empty": 0.323}, "ωB97M-V_dipole_D": 29.36, "ωB97M-V_SMD_solvation_energy_kJ_per_mol": -592.4, "B3LYP-D4_zero_point_energy_kJ_per_mol": 500.9, "symmetry_number": 1, "searched": {"relaxations by the learned potential": 1317, "constitutions ranked by DFT": 162, "forms that DFT began to relax": 37}, "other_forms": [{"form": "[Ce(C₂O₄)(H₂O)₆]⁺", "spin": "doublet", "shape": "dodecahedral", "donors": {"carboxyl O of C₂O₄": 2, "H₂O": 6}, "free_energy_above_it_with_no_outer_waters_kJ_per_mol": {"ωB97M-V": -0.6, "PBE0-D3(BJ)": -6.7, "r²SCAN-D4": 3.6, "LC-ωPBE-D3(BJ)": -8.1}}, {"form": "[Ce(C₂O₄)(H₂O)₅]⁺", "spin": "doublet", "shape": "capped trigonal prismatic", "donors": {"carboxyl O of C₂O₄": 2, "H₂O": 5}, "free_energy_above_it_with_no_outer_waters_kJ_per_mol": {"ωB97M-V": 4.1, "PBE0-D3(BJ)": -6.9, "r²SCAN-D4": 8.9, "LC-ωPBE-D3(BJ)": -8.8}}], "forms_compared_with_outer_waters": {"about": "Each is from its own search, and as DFT left it. Their free energies are by ωB97M-V and B3LYP-D4's vibrations, since the learned potential's were in doubt here.", "forms": [{"form": "[Ce(C₂O₄)(H₂O)₇]⁺", "spin": "doublet", "shape": "capped square antiprismatic", "donors": {"carboxyl O of C₂O₄": 2, "H₂O": 7}, "free_energy_kJ_per_mol": 0}, {"form": "[Ce(C₂O₄)(H₂O)₆]⁺", "spin": "doublet", "shape": "square antiprismatic", "donors": {"carboxyl O of C₂O₄": 2, "H₂O": 6}, "free_energy_kJ_per_mol": 9}]}, "its_clusters_with_outer_waters": [{"hydrogen_bonds_given_to_the_outer_waters": 14, "hydrogen_bonds_taken_from_them": 10, "ωB97M-V_charge_on_them_e": 0.25, "B3LYP-D4_bonds_to_the_centre_Å": {"carboxyl O of C₂O₄": [2.503, 2.534], "H₂O": [2.563, 2.633, 2.667, 2.669, 2.677, 2.678, 2.679]}, "ωB97M-V_chemical_potential_less_that_with_no_outer_waters_kJ_per_mol": -8.6}]}, {"species": "C₂O₄²⁻", "spin": "singlet", "ωB97M-V_most_negative_donor's_charge_e": -0.78, "ωB97M-V_levels_eV": {"highest filled": -8.676, "lowest empty": 1.176}, "ωB97M-V_dipole_D": 0.0, "ωB97M-V_SMD_solvation_energy_kJ_per_mol": -932.7, "B3LYP-D4_zero_point_energy_kJ_per_mol": 61.3, "symmetry_number": 4, "searched": {"relaxations by the learned potential": 176, "constitutions ranked by DFT": 1, "forms that DFT began to relax": 2}, "its_clusters_with_outer_waters": [{"hydrogen_bonds_given_to_the_outer_waters": 0, "hydrogen_bonds_taken_from_them": 8, "ωB97M-V_charge_on_them_e": -0.58, "ωB97M-V_chemical_potential_less_that_with_no_outer_waters_kJ_per_mol": -24.8}, {"hydrogen_bonds_given_to_the_outer_waters": 0, "hydrogen_bonds_taken_from_them": 8, "ωB97M-V_charge_on_them_e": -0.53, "ωB97M-V_chemical_potential_less_that_with_no_outer_waters_kJ_per_mol": -19.6}, {"hydrogen_bonds_given_to_the_outer_waters": 0, "hydrogen_bonds_taken_from_them": 8, "ωB97M-V_charge_on_them_e": -0.59, "ωB97M-V_chemical_potential_less_that_with_no_outer_waters_kJ_per_mol": -25.5}]}, {"species": "[Ce(C₂O₄)₂(H₂O)₄]⁻", "spin": "doublet", "spins_tried": ["doublet"], "ωB97M-V_⟨S²⟩": 0.75, "coordination_number": 8, "shape": "dodecahedral", "bonds_to_the_centre": [{"donor": "carboxyl O of C₂O₄", "B3LYP-D4_lengths_Å": [2.441, 2.443, 2.472, 2.475], "ωB97M-V_bond_orders": [0.43, 0.43, 0.4, 0.39]}, {"donor": "H₂O", "B3LYP-D4_lengths_Å": [2.638, 2.639, 2.646, 2.65], "ωB97M-V_bond_orders": [0.26, 0.26, 0.26, 0.25]}], "ωB97M-V_charges_e": {"Ce": 1.4, "C₂O₄, on average": -1.49, "H₂O, on average": 0.14}, "ωB97M-V_spin_on_the_centre": 1.01, "most_positive_proton": {"on": "O", "ωB97M-V_charge_e": 0.426, "B3LYP-D4_bond_length_Å": 0.97}, "ωB97M-V_levels_eV": {"highest filled": -8.414, "lowest empty": 0.473}, "ωB97M-V_dipole_D": 36.36, "ωB97M-V_SMD_solvation_energy_kJ_per_mol": -615.1, "B3LYP-D4_zero_point_energy_kJ_per_mol": 378.4, "symmetry_number": 1.0, "searched": {"relaxations by the learned potential": 1260, "constitutions ranked by DFT": 140, "forms that DFT began to relax": 25}, "other_forms": [{"form": "[Ce(C₂O₄)₂(H₂O)₃]⁻", "spin": "doublet", "shape": "capped octahedral", "donors": {"carboxyl O of C₂O₄": 4, "H₂O": 3}, "free_energy_above_it_with_no_outer_waters_kJ_per_mol": {"ωB97M-V": 2.0, "PBE0-D3(BJ)": -3.4, "r²SCAN-D4": 1.8, "LC-ωPBE-D3(BJ)": -3.9}}, {"form": "[Ce(C₂O₄)₂(H₂O)₂]⁻", "spin": "doublet", "shape": "trigonal prismatic", "donors": {"carboxyl O of C₂O₄": 4, "H₂O": 2}, "free_energy_above_it_with_no_outer_waters_kJ_per_mol": {"ωB97M-V": 10.1, "PBE0-D3(BJ)": -0.5, "r²SCAN-D4": 9.7, "LC-ωPBE-D3(BJ)": -1.2}}], "B3LYP-D4_harmonic_wavenumbers_cm⁻¹": "18 26 28 38 42 50 59 72 75 82 84 90 95 101 103 109 118 147 152 175 177 186 187 203 207 216 225 253 272 298 319 332 336 358 364 372 398 472 480 497 498 572 572 766 767 863 864 889 893 1326 1327 1436 1441 1567 1567 1570 1570 1639 1641 1642 1648 3757 3758 3760 3762 3835 3835 3839 3840", "B3LYP-D4_atoms_Å": "Ce 0.000 0.000 0.000; O 0.230 -1.945 -1.513; C -0.520 -2.097 -2.530; O -0.466 -3.030 -3.347; C -1.604 -0.973 -2.731; O -1.603 -0.059 -1.840; O -2.367 -1.038 -3.705; O -0.134 2.457 -0.232; C 0.730 3.119 -0.896; O 0.746 4.349 -1.050; C 1.862 2.252 -1.563; O 1.779 0.998 -1.344; O 2.736 2.818 -2.234; O 2.101 -1.388 0.791; O 0.809 0.799 2.381; O -2.217 0.826 1.194; O -1.160 -1.991 1.300; H 2.226 -2.173 0.234; H 2.060 -1.728 1.699; H 1.031 0.106 3.022; H 0.181 1.378 2.840; H -3.007 0.331 0.924; H -2.401 1.746 0.944; H -1.241 -1.884 2.261; H -0.723 -2.848 1.177", "its_clusters_with_outer_waters": [{"hydrogen_bonds_given_to_the_outer_waters": 7, "hydrogen_bonds_taken_from_them": 10, "ωB97M-V_charge_on_them_e": -0.17, "B3LYP-D4_bonds_to_the_centre_Å": {"carboxyl O of C₂O₄": [2.471, 2.494, 2.5, 2.5], "H₂O": [2.567, 2.625, 2.651, 2.654]}, "ωB97M-V_chemical_potential_less_that_with_no_outer_waters_kJ_per_mol": -20.5}], "the_first_cluster's_B3LYP-D4_atoms_Å": "Ce 0.000 0.000 0.000; O -0.267 -2.051 -1.404; C -1.407 -2.391 -1.852; O -1.743 -3.538 -2.193; C -2.440 -1.222 -1.953; O -2.069 -0.139 -1.397; O -3.516 -1.399 -2.547; O -0.260 2.401 -0.621; C 0.039 2.803 -1.792; O -0.358 3.857 -2.315; C 0.972 1.837 -2.600; O 1.173 0.707 -2.056; O 1.443 2.217 -3.686; O 2.031 -1.540 0.308; O -0.531 -0.189 3.743; O -1.762 1.088 1.660; O -0.948 -1.862 1.590; H 1.744 -2.418 0.646; H 2.712 -1.193 0.931; H -0.768 -0.096 4.695; H -1.162 0.360 3.227; H -2.734 0.924 1.494; H -1.650 2.051 1.645; H -0.801 -1.510 2.496; H -0.380 -2.666 1.498; O 1.281 1.034 2.078; H 0.777 0.647 2.833; H 1.061 2.000 2.071; O 3.739 -0.135 1.950; H 3.981 -0.504 2.813; H 2.932 0.408 2.117; O -4.330 0.564 1.153; H -4.352 1.004 0.270; H -4.183 -0.396 0.978; O 0.218 -5.265 -1.189; H 0.978 -4.866 -1.663; H -0.542 -4.742 -1.542; O -4.668 -3.586 -3.752; H -4.113 -4.369 -3.622; H -4.178 -2.861 -3.298; O -3.608 -2.102 0.872; H -2.664 -2.069 1.155; H -4.041 -2.690 1.508; O 0.534 3.643 1.684; H 0.142 3.360 0.826; H -0.216 3.935 2.224; O 1.931 -3.372 -2.436; H 1.183 -2.846 -2.064; H 2.694 -3.115 -1.897; O 1.322 4.596 -5.059; H 1.298 3.783 -4.501; H 0.684 5.193 -4.641; O -2.831 4.378 -1.151; H -1.922 4.274 -1.523; H -2.688 4.630 -0.226; O -4.001 1.819 -1.309; H -3.262 1.179 -1.436; H -3.575 2.702 -1.223; O 0.788 -3.906 1.114; H 0.559 -4.463 0.323; H 1.074 -4.520 1.806; O -1.104 -0.004 6.439; H -0.839 0.844 6.830; H -2.052 -0.074 6.635"}], "run_times": ["a search by a learned potential (OrbMol-v2, with a cheap continuum), with single points by B3LYP-D4 in C-PCM water in PySCF, 2 runs (25 to 34 atoms): 991 to 1,392 s each on 16 vCPUs (AMD EPYC, Intel Xeon).", "relaxation of the likeliest forms by B3LYP-D4 in C-PCM water, in PySCF, 10 runs (25 to 31 atoms): 785 to 4,668 s each on 16 vCPUs (AMD EPYC, Intel Xeon).", "a search by a learned potential (OrbMol-v2, with a cheap continuum), with single points and forces by B3LYP-D4 in C-PCM water in PySCF, 4 runs (28 to 34 atoms): 1,522 to 3,726 s each on 16 vCPUs (AMD EPYC, Intel Xeon).", "a search by a learned potential (OrbMol-v2, with a cheap continuum and a closed-shell stand-in for the centre), with single points by B3LYP-D4 in C-PCM water in PySCF (31 atoms): 1,025 s on 32 vCPUs (AMD EPYC).", "a search by a learned potential (OrbMol-v2, with a cheap continuum and a closed-shell stand-in for the centre), with single points and forces by B3LYP-D4 in C-PCM water in PySCF, 3 runs (31 to 34 atoms): 2,865 to 4,316 s each on 16 vCPUs (AMD EPYC, Intel Xeon).", "a search by a learned potential (OrbMol-v2, with a cheap continuum), with single points by B3LYP-D4 in C-PCM water in PySCF, 2 runs (3 to 6 atoms): 18 to 52 s each on 8 vCPUs (AMD EPYC).", "relaxation of the likeliest forms by B3LYP-D4 in C-PCM water, in PySCF, 2 runs (3 to 6 atoms): 17 to 27 s each on 4 vCPUs (AMD EPYC).", "vibrations by B3LYP-D4 in C-PCM water, in PySCF, 2 runs (3 to 6 atoms): 5 to 36 s each on 4 vCPUs (AMD EPYC).", "def2-TZVPD single points in PySCF, in four functionals in SMD water, and in ωB97M-V also in C-PCM and a vacuum, 7 runs (3 to 19 atoms): 11 to 1,448 s each on 4 vCPUs (AMD EPYC, Intel Xeon).", "def2-TZVPD single points in PySCF, in four functionals in SMD water, and in ωB97M-V also in C-PCM and a vacuum, 14 runs (16 to 31 atoms): 782 to 2,511 s each on 8 vCPUs (AMD EPYC, Intel Xeon).", "vibrations by B3LYP-D4 in C-PCM water, in PySCF, 4 runs (22 to 28 atoms): 967 to 1,617 s each on 32 vCPUs (AMD EPYC, Intel Xeon).", "vibrations by B3LYP-D4 in C-PCM water, in PySCF, 2 runs (19 to 22 atoms): 1,016 to 1,243 s each on 16 vCPUs (AMD EPYC).", "a search of outer waters by a learned potential (OrbMol-v2, with a cheap continuum), 7 runs (42 to 64 atoms): 415 to 2,074 s each on 32 vCPUs (AMD EPYC, Intel Xeon).", "relaxation with outer waters by B3LYP-D4 in C-PCM water, in PySCF, 8 runs (61 to 64 atoms): 1,515 to 6,135 s each on 32 vCPUs (AMD EPYC).", "a search of outer waters by a learned potential (OrbMol-v2, with a cheap continuum), with a closed-shell stand-in for the centre, 4 runs (61 to 64 atoms): 1,632 to 2,567 s each on 32 vCPUs (AMD EPYC).", "def2-TZVPD single points in PySCF, in three functionals in SMD water, 2 runs (61 to 64 atoms): 1,495 to 1,699 s each on 32 vCPUs (AMD EPYC).", "vibrations with outer waters by B3LYP-D4 in C-PCM water, in PySCF, 31 runs (42 to 64 atoms): 1,340 to 6,241 s each on 32 vCPUs (AMD EPYC, Intel Xeon).", "relaxation with outer waters by B3LYP-D4 in C-PCM water, in PySCF, 3 runs (42 atoms): 591 to 2,362 s each on 16 vCPUs (AMD EPYC, Intel Xeon).", "def2-TZVPD single points in PySCF, in three functionals in SMD water, 3 runs (42 atoms): 539 to 714 s each on 16 vCPUs (AMD EPYC).", "a search by a learned potential (OrbMol-v2, with a cheap continuum and a closed-shell stand-in for the centre), with single points by B3LYP-D4 in C-PCM water in PySCF (34 atoms): 3,996 s on 16 vCPUs (Intel Xeon).", "relaxation of the likeliest forms by B3LYP-D4 in C-PCM water, in PySCF (34 atoms): 3,367 s on 32 vCPUs (AMD EPYC).", "def2-TZVPD single points in PySCF, in four functionals in SMD water, and in ωB97M-V also in C-PCM and a vacuum, 2 runs (28 to 31 atoms): 1,207 to 1,361 s each on 16 vCPUs (AMD EPYC).", "a search for forms with more bound waters by a learned potential (OrbMol-v2, with a cheap continuum), with single points by B3LYP-D4 in C-PCM water in PySCF (28 atoms): 244 s on 16 vCPUs (AMD EPYC).", "def2-TZVPD single points in PySCF, in three functionals in SMD water, 2 runs (61 to 64 atoms): 1,801 to 1,875 s each on 60 vCPUs (AMD EPYC, Intel Xeon)."]}